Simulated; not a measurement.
{"material": "amorphous Si₁O₀.₄₄N₁.₀₄ on InGaAs₂", "family": "amorphous insulators on silicon, germanium and other cubic channels", "design": {"channel": "InGaAs2", "host": "Si", "guest": null, "share": 0.5, "nitrogen": 0.7}, "what": "one periodic stack of amorphous Si₁O₀.₄₄N₁.₀₄ and InGaAs₂(001), with two interfaces", "formula": "Ga24In24As40N82O35Si73", "method": "A stack is periodic, with two abrupt interfaces on InGaAs₂(001), and has no native oxide, interlayer, hydrogen or fixed charge. Both of the channel's faces end in Ga and In. The insulator has just enough extra anions to take the electrons of the faces' cut bonds. The channel is an unstrained, ordered cell of eight atoms, and not a random alloy. The insulator was melted and quenched between the faces by the learned potential PET-MAD, with every mass set to 25 u, under restraints that keep the channel whole, its back bonds free of anions, the anions apart and the film unpolarised. Then r²SCAN relaxed it for up to about eight steps at one k-point, with the channel's inner planes held, and lined up the two sides by the potentials at their atoms. The insulator's edges are medians over 5 cells of the glass alone, which PET-MAD quenched and r²SCAN relaxed. They are from PBE0 with 1/ε∞ of exact exchange, in one snapshot of PET-MAD's zero-point and 300 K vibrations. The channel's edges are HSE06's at r²SCAN's lattice, with the valence edge raised as spin–orbit coupling raises r²SCAN's. The code is our DFT code, but for the channel's lattice and spin–orbit shift and the glass's ε∞, which are VASP's.", "check_against_measurements": {"summary": "This method failed its check, against internal photoemission from one group on 12 channels and photoemission from seven groups on silicon. Between channels, a change in the insulator's conduction edge over the channel's valence edge was 0.68 eV off (root mean square), where 0.5 was allowed and predicting no change gives 0.70. A change of insulator was 0.69 eV off for electrons, against 0.64, and 0.87 for holes, against 0.92. Without silica, both were about twice as far off as predicting no change. Against internal photoemission, the conduction edges of insulators other than silica lay 0.5 eV too low on silicon, on average, and 0.5 eV too high on germanium. Barriers for holes were 0.7 eV too high on average, and Al₂O₃'s and HfO₂'s on silicon 0.9 to 2.3 eV too high. Nine of the alloy channels weren't compared, SiGe among them. The channel's gap, which the barrier for electrons subtracts, is unchecked, as are the density, the permittivity and the bonds.", "properties": {}}, "caveats": ["The potential feels no long-range field, and it sets where the ions near the interface end up, and so the interface's dipole. Melting eight pairs again in r²SCAN moved their mean barriers by up to 0.7 eV, and the standard errors leave that out.", "A stack has a gap if r²SCAN gives it over 0.3 eV at its one k-point. The others are averaged in, and the mean is unsound if they are the majority.", "By our own rule, a cell is partly crystallised if its cations' strongest Bragg peak is over half a perfect crystal's. Glassy ones have 0.15 to 0.4 of it, and some lie between.", "The hybrid's gaps of these glasses can miss those of real films by about 2 eV either way. Silica's is 9.9 eV against a measured 8.9 (Afanas'ev and Stesmans, 2000)."], "this_stack": {"electron_barrier_ev": null, "hole_barrier_ev": null, "r2scan_gap_at_one_k_point_ev": 0.23}, "mean_of_all_stacks": {"electron_barrier_ev": null, "hole_barrier_ev": null, "percent_with_a_gap": 20.0}, "partly_crystallised": false, "strongest_bragg_peak_of_the_cations": 0.177, "mean_atom_of_the_channel_faces": {"bonds_to_insulator_anions": 1.688, "bonds_to_insulator_cations": 0.188, "bonds_along_the_face": 0.125, "share_with_under_four_bonds": 0.312}, "largest_force_left_ev_angstrom": 0.052, "quench_ps": 13.8, "structure_from_learned_potential": {"lattice_angstrom": [[11.782, 0.0, 0.0], [0.0, 11.782, 0.0], [0.0, 0.0, 35.265]], "sites_fractional": [["Ga", 0.9815, 0.969, 0.4072], ["In", 0.266, 0.3133, 0.452], ["Ga", 0.9858, 0.4792, 0.4135], ["In", 0.1952, 0.6968, 0.413], ["Ga", 0.5234, 0.0492, 0.4133], ["In", 0.7551, 0.256, 0.4], ["Ga", 0.4424, 0.4507, 0.4249], ["In", 0.7748, 0.7873, 0.4197], ["As", 0.1235, 0.3582, 0.3799], ["As", 0.3735, 0.1493, 0.3786], ["As", 0.1242, 0.8682, 0.3723], ["As", 0.3795, 0.616, 0.3808], ["As", 0.594, 0.3839, 0.3741], ["As", 0.8942, 0.1167, 0.3692], ["As", 0.6095, 0.8788, 0.379], ["As", 0.8785, 0.6295, 0.3768], ["Ga", 0.0116, 0.2534, 0.3338], ["In", 0.2626, 0.0116, 0.3352], ["Ga", 0.9946, 0.746, 0.3331], ["In", 0.2456, 0.4913, 0.3364], ["Ga", 0.4929, 0.2485, 0.3341], ["In", 0.7431, 0.9918, 0.3331], ["Ga", 0.4978, 0.7469, 0.3368], ["In", 0.7446, 0.5032, 0.3357], ["As", 0.1151, 0.125, 0.2923], ["As", 0.385, 0.375, 0.2923], ["As", 0.1151, 0.625, 0.2923], ["As", 0.385, 0.875, 0.2923], ["As", 0.6151, 0.125, 0.2923], ["As", 0.885, 0.375, 0.2923], ["As", 0.6151, 0.625, 0.2923], ["As", 0.885, 0.875, 0.2923], ["Ga", 0.0, 0.0, 0.2506], ["In", 0.25, 0.25, 0.2506], ["Ga", 0.0, 0.5, 0.2506], ["In", 0.25, 0.75, 0.2506], ["Ga", 0.5, 0.0, 0.2506], ["In", 0.75, 0.25, 0.2506], ["Ga", 0.5, 0.5, 0.2506], ["In", 0.75, 0.75, 0.2506], ["As", 0.1151, 0.375, 0.2088], ["As", 0.385, 0.125, 0.2088], ["As", 0.1151, 0.875, 0.2088], ["As", 0.385, 0.625, 0.2088], ["As", 0.6151, 0.375, 0.2088], ["As", 0.885, 0.125, 0.2088], ["As", 0.6151, 0.875, 0.2088], ["As", 0.885, 0.625, 0.2088], ["Ga", 0.0, 0.25, 0.167], ["In", 0.25, 0.0, 0.167], ["Ga", 0.0, 0.75, 0.167], ["In", 0.25, 0.5, 0.167], ["Ga", 0.5, 0.25, 0.167], ["In", 0.75, 0.0, 0.167], ["Ga", 0.5, 0.75, 0.167], ["In", 0.75, 0.5, 0.167], ["As", 0.1151, 0.125, 0.1253], ["As", 0.385, 0.375, 0.1253], ["As", 0.1151, 0.625, 0.1253], ["As", 0.385, 0.875, 0.1253], ["As", 0.6151, 0.125, 0.1253], ["As", 0.885, 0.375, 0.1253], ["As", 0.6151, 0.625, 0.1253], ["As", 0.885, 0.875, 0.1253], ["Ga", 0.0041, 0.0011, 0.0844], ["In", 0.2478, 0.2479, 0.0826], ["Ga", 0.9954, 0.5053, 0.0852], ["In", 0.2494, 0.7493, 0.0863], ["Ga", 0.5018, 0.0034, 0.0821], ["In", 0.7486, 0.2503, 0.0803], ["Ga", 0.4994, 0.4958, 0.0857], ["In", 0.7453, 0.7584, 0.0856], ["As", 0.1141, 0.3874, 0.0457], ["As", 0.3774, 0.1137, 0.0367], ["As", 0.1355, 0.8828, 0.0428], ["As", 0.3902, 0.6296, 0.0468], ["As", 0.5931, 0.3692, 0.0415], ["As", 0.8987, 0.1235, 0.0403], ["As", 0.6284, 0.8862, 0.04], ["As", 0.8795, 0.6353, 0.0448], ["Ga", 0.0194, 0.2576, 0.0012], ["In", 0.2877, 0.9599, 0.9903], ["Ga", 0.9892, 0.7791, 0.0115], ["In", 0.2658, 0.5018, 0.0063], ["Ga", 0.459, 0.2648, 0.9961], ["In", 0.7829, 0.9878, 0.9953], ["Ga", 0.5202, 0.7384, 0.0068], ["In", 0.7111, 0.5294, 0.0097], ["N", 0.0308, 0.8461, 0.9055], ["N", 0.4594, 0.7178, 0.6105], ["O", 0.2201, 0.8773, 0.8628], ["N", 0.2656, 0.8454, 0.4851], ["O", 0.0207, 0.132, 0.8321], ["Si", 0.1152, 0.9261, 0.6771], ["O", 0.9973, 0.9685, 0.5856], ["O", 0.2172, 0.2467, 0.822], ["N", 0.8231, 0.1408, 0.8749], ["N", 0.8015, 0.3104, 0.6598], ["Si", 0.5457, 0.6073, 0.7073], ["N", 0.7281, 0.4989, 0.7922], ["O", 0.7499, 0.7664, 0.8518], ["Si", 0.7982, 0.6068, 0.5948], ["Si", 0.2984, 0.2543, 0.6696], ["Si", 0.6423, 0.3988, 0.5819], ["Si", 0.3494, 0.0047, 0.6833], ["N", 0.9612, 0.8203, 0.5251], ["Si", 0.0314, 0.3563, 0.51], ["Si", 0.0362, 0.9586, 0.9388], ["O", 0.4288, 0.8317, 0.9738], ["N", 0.108, 0.6467, 0.5191], ["Si", 0.1664, 0.5931, 0.8508], ["Si", 0.2305, 0.3523, 0.9437], ["N", 0.8303, 0.4664, 0.867], ["Si", 0.413, 0.0948, 0.4933], ["Si", 0.4268, 0.6156, 0.4966], ["O", 0.5231, 0.211, 0.9534], ["Si", 0.9568, 0.0486, 0.6197], ["Si", 0.9998, 0.6976, 0.5468], ["Si", 0.4882, 0.8608, 0.9315], ["N", 0.3206, 0.0208, 0.7315], ["Si", 0.0364, 0.7714, 0.7169], ["N", 0.9139, 0.883, 0.4427], ["N", 0.5616, 0.3086, 0.6695], ["O", 0.9299, 0.4648, 0.9331], ["Si", 0.6572, 0.6206, 0.7692], ["N", 0.6642, 0.3624, 0.4712], ["Si", 0.9579, 0.3236, 0.7727], ["N", 0.1225, 0.8947, 0.726], ["N", 0.6333, 0.8851, 0.6383], ["N", 0.0596, 0.2104, 0.764], ["Si", 0.5585, 0.2339, 0.8529], ["N", 0.671, 0.5453, 0.7267], ["Si", 0.4142, 0.8817, 0.4834], ["N", 0.4038, 0.9526, 0.8395], ["Si", 0.6977, 0.4397, 0.8908], ["Si", 0.5274, 0.1737, 0.6817], ["O", 0.6303, 0.3216, 0.7585], ["O", 0.8199, 0.9215, 0.785], ["N", 0.01, 0.3838, 0.5608], ["O", 0.6567, 0.2713, 0.599], ["Si", 0.595, 0.7449, 0.6295], ["Si", 0.7914, 0.8406, 0.7477], ["O", 0.0084, 0.6646, 0.9557], ["O", 0.0507, 0.7356, 0.5902], ["N", 0.3867, 0.8119, 0.9009], ["Si", 0.3668, 0.8058, 0.8526], ["Si", 0.9274, 0.2173, 0.8507], ["Si", 0.2686, 0.0005, 0.842], ["Si", 0.0901, 0.5558, 0.7648], ["N", 0.4782, 0.9345, 0.6943], ["Si", 0.8435, 0.1345, 0.9256], ["N", 0.8492, 0.3566, 0.7385], ["Si", 0.1184, 0.3017, 0.7299], ["N", 0.0665, 0.4155, 0.7556], ["N", 0.8931, 0.6077, 0.5559], ["Si", 0.3823, 0.7294, 0.5716], ["N", 0.6268, 0.5532, 0.8991], ["N", 0.4577, 0.5252, 0.6857], ["N", 0.9011, 0.009, 0.5107], ["N", 0.7265, 0.0909, 0.9495], ["Si", 0.1274, 0.1535, 0.803], ["N", 0.2077, 0.7086, 0.9294], ["Si", 0.6981, 0.0066, 0.6374], ["N", 0.599, 0.1269, 0.884], ["N", 0.479, 0.4995, 0.4756], ["N", 0.6432, 0.1198, 0.6564], ["Si", 0.0626, 0.1834, 0.6572], ["N", 0.495, 0.7545, 0.4872], ["N", 0.8693, 0.3767, 0.4288], ["N", 0.9032, 0.2481, 0.9514], ["Si", 0.1517, 0.5505, 0.4828], ["N", 0.0338, 0.2105, 0.4966], ["Si", 0.2305, 0.935, 0.7572], ["O", 0.1927, 0.2043, 0.6467], ["O", 0.7244, 0.3665, 0.9298], ["Si", 0.3343, 0.6757, 0.9087], ["N", 0.074, 0.5508, 0.8866], ["Si", 0.1782, 0.8407, 0.9096], ["N", 0.6564, 0.9597, 0.8328], ["Si", 0.6053, 0.4675, 0.4969], ["N", 0.0904, 0.5803, 0.4405], ["N", 0.6, 0.7767, 0.9196], ["Si", 0.6413, 0.7244, 0.4933], ["Si", 0.7357, 0.8459, 0.8143], ["N", 0.1821, 0.9482, 0.943], ["Si", 0.6428, 0.2122, 0.4734], ["O", 0.9031, 0.8033, 0.726], ["N", 0.8788, 0.3084, 0.8134], ["O", 0.7025, 0.8956, 0.7158], ["N", 0.8639, 0.6632, 0.6333], ["O", 0.8325, 0.4075, 0.9973], ["Si", 0.5714, 0.6299, 0.9321], ["N", 0.7378, 0.8208, 0.4829], ["Si", 0.0039, 0.9517, 0.5395], ["N", 0.0329, 0.0376, 0.6619], ["N", 0.9826, 0.1912, 0.618], ["O", 0.2594, 0.1046, 0.8713], ["N", 0.1397, 0.0031, 0.5285], ["Si", 0.8865, 0.4624, 0.5511], ["Si", 0.4774, 0.4248, 0.6548], ["N", 0.6719, 0.593, 0.5015], ["N", 0.1196, 0.5767, 0.809], ["N", 0.2839, 0.1705, 0.4931], ["Si", 0.9433, 0.7718, 0.9344], ["O", 0.1383, 0.2031, 0.5609], ["N", 0.7231, 0.7467, 0.778], ["Si", 0.5895, 0.111, 0.9327], ["Si", 0.871, 0.8795, 0.4889], ["N", 0.8953, 0.4178, 0.5043], ["Si", 0.5251, 0.9953, 0.8162], ["Si", 0.4656, 0.0009, 0.7375], ["Si", 0.0313, 0.2262, 0.9258], ["Si", 0.724, 0.7996, 0.8961], ["N", 0.5905, 0.7191, 0.6777], ["N", 0.936, 0.8795, 0.9703], ["N", 0.2873, 0.6203, 0.485], ["Si", 0.7122, 0.0419, 0.8693], ["N", 0.5121, 0.922, 0.7736], ["N", 0.2704, 0.7952, 0.5544], ["N", 0.1504, 0.4105, 0.4912], ["O", 0.5885, 0.4098, 0.5398], ["Si", 0.9842, 0.7291, 0.6304], ["N", 0.9847, 0.0829, 0.9249], ["N", 0.7735, 0.4618, 0.5835], ["N", 0.4388, 0.6174, 0.5478], ["Si", 0.8872, 0.3225, 0.6937], ["O", 0.3097, 0.8198, 0.7691], ["N", 0.0245, 0.2796, 0.6916], ["Si", 0.7707, 0.4073, 0.8277], ["Si", 0.9606, 0.4484, 0.8879], ["O", 0.3537, 0.3593, 0.648], ["O", 0.3358, 0.3499, 0.9778], ["N", 0.1274, 0.2547, 0.9597], ["N", 0.998, 0.3013, 0.8838], ["O", 0.2456, 0.2881, 0.7125], ["N", 0.5372, 0.1297, 0.7299], ["Si", 0.2256, 0.7269, 0.5105], ["N", 0.6348, 0.1502, 0.4305], ["O", 0.8227, 0.0144, 0.6232], ["Si", 0.6803, 0.2635, 0.6446], ["O", 0.4539, 0.7484, 0.8212], ["Si", 0.7218, 0.4286, 0.7493], ["O", 0.9008, 0.1833, 0.5542], ["O", 0.7527, 0.9362, 0.8972], ["Si", 0.8994, 0.1513, 0.5086], ["Si", 0.5992, 0.8585, 0.6871], ["N", 0.1986, 0.0204, 0.7988], ["N", 0.2904, 0.6594, 0.8619], ["N", 0.0725, 0.6458, 0.7314], ["Si", 0.1577, 0.1497, 0.5177], ["N", 0.3915, 0.1395, 0.6696], ["N", 0.6593, 0.6644, 0.5949], ["O", 0.5139, 0.9939, 0.9367], ["O", 0.4251, 0.2634, 0.8566], ["Si", 0.5757, 0.2037, 0.767], ["O", 0.5276, 0.1769, 0.4988], ["N", 0.0489, 0.7979, 0.6666], ["N", 0.2503, 0.3252, 0.8989], ["N", 0.1846, 0.4903, 0.9543], ["N", 0.655, 0.3457, 0.8525], ["Si", 0.5284, 0.5944, 0.5873], ["Si", 0.2873, 0.2431, 0.8639], ["Si", 0.2609, 0.9269, 0.5274], ["N", 0.5371, 0.4666, 0.6098], ["N", 0.6039, 0.6324, 0.9794], ["Si", 0.1149, 0.5945, 0.9328], ["Si", 0.8414, 0.3772, 0.9537], ["O", 0.8224, 0.7319, 0.9195], ["N", 0.5504, 0.1493, 0.809], ["O", 0.4285, 0.6083, 0.9322], ["N", 0.3944, 0.9793, 0.5248], ["Si", 0.0104, 0.2465, 0.5748], ["N", 0.518, 0.6733, 0.7534], ["Si", 0.8116, 0.3537, 0.4714], ["N", 0.4459, 0.9965, 0.4569], ["O", 0.2458, 0.9469, 0.6607], ["N", 0.7906, 0.2082, 0.4849], ["Si", 0.446, 0.7825, 0.7762]]}, "structure_after_r2scan": {"lattice_angstrom": [[11.782, 0.0, 0.0], [0.0, 11.782, 0.0], [0.0, 0.0, 35.265]], "sites_fractional": [["Ga", 0.9845, 0.9696, 0.4076], ["In", 0.2834, 0.3217, 0.4594], ["Ga", 0.9885, 0.4798, 0.4153], ["In", 0.2003, 0.6999, 0.4144], ["Ga", 0.5295, 0.0481, 0.4154], ["In", 0.756, 0.2581, 0.399], ["Ga", 0.4452, 0.452, 0.4252], ["In", 0.7774, 0.7887, 0.4199], ["As", 0.132, 0.3505, 0.3791], ["As", 0.3716, 0.1478, 0.3779], ["As", 0.1253, 0.8672, 0.3725], ["As", 0.3814, 0.6179, 0.3811], ["As", 0.5925, 0.3854, 0.3738], ["As", 0.8977, 0.1183, 0.3698], ["As", 0.611, 0.8792, 0.3786], ["As", 0.8794, 0.6291, 0.3767], ["Ga", 0.0122, 0.2552, 0.3332], ["In", 0.2605, 0.0099, 0.3348], ["Ga", 0.9961, 0.7465, 0.3333], ["In", 0.247, 0.4926, 0.3365], ["Ga", 0.4927, 0.2484, 0.3337], ["In", 0.746, 0.9946, 0.3337], ["Ga", 0.4964, 0.7465, 0.3366], ["In", 0.7455, 0.5024, 0.3356], ["As", 0.1151, 0.125, 0.2923], ["As", 0.385, 0.375, 0.2923], ["As", 0.1151, 0.625, 0.2923], ["As", 0.385, 0.875, 0.2923], ["As", 0.6151, 0.125, 0.2923], ["As", 0.885, 0.375, 0.2923], ["As", 0.6151, 0.625, 0.2923], ["As", 0.885, 0.875, 0.2923], ["Ga", 0.0, 0.0, 0.2506], ["In", 0.25, 0.25, 0.2506], ["Ga", 0.0, 0.5, 0.2506], ["In", 0.25, 0.75, 0.2506], ["Ga", 0.5, 0.0, 0.2506], ["In", 0.75, 0.25, 0.2506], ["Ga", 0.5, 0.5, 0.2506], ["In", 0.75, 0.75, 0.2506], ["As", 0.1151, 0.375, 0.2088], ["As", 0.385, 0.125, 0.2088], ["As", 0.1151, 0.875, 0.2088], ["As", 0.385, 0.625, 0.2088], ["As", 0.6151, 0.375, 0.2088], ["As", 0.885, 0.125, 0.2088], ["As", 0.6151, 0.875, 0.2088], ["As", 0.885, 0.625, 0.2088], ["Ga", 0.0, 0.25, 0.167], ["In", 0.25, 0.0, 0.167], ["Ga", 0.0, 0.75, 0.167], ["In", 0.25, 0.5, 0.167], ["Ga", 0.5, 0.25, 0.167], ["In", 0.75, 0.0, 0.167], ["Ga", 0.5, 0.75, 0.167], ["In", 0.75, 0.5, 0.167], ["As", 0.1151, 0.125, 0.1253], ["As", 0.385, 0.375, 0.1253], ["As", 0.1151, 0.625, 0.1253], ["As", 0.385, 0.875, 0.1253], ["As", 0.6151, 0.125, 0.1253], ["As", 0.885, 0.375, 0.1253], ["As", 0.6151, 0.625, 0.1253], ["As", 0.885, 0.875, 0.1253], ["Ga", 0.0022, 0.0028, 0.0835], ["In", 0.2507, 0.2449, 0.0824], ["Ga", 0.9948, 0.506, 0.0853], ["In", 0.2493, 0.7496, 0.0856], ["Ga", 0.5023, 0.0019, 0.0816], ["In", 0.749, 0.2493, 0.0798], ["Ga", 0.4999, 0.495, 0.0849], ["In", 0.7473, 0.7565, 0.085], ["As", 0.1198, 0.3908, 0.0469], ["As", 0.3777, 0.1113, 0.036], ["As", 0.134, 0.8841, 0.0421], ["As", 0.391, 0.629, 0.0459], ["As", 0.5917, 0.3654, 0.0405], ["As", 0.8977, 0.1257, 0.0385], ["As", 0.6278, 0.8835, 0.0392], ["As", 0.8794, 0.6318, 0.0432], ["Ga", 0.0207, 0.2666, 0.0033], ["In", 0.2863, 0.9569, 0.9889], ["Ga", 0.9887, 0.7777, 0.0111], ["In", 0.2677, 0.5025, 0.0045], ["Ga", 0.4562, 0.2622, 0.9944], ["In", 0.7813, 0.9848, 0.9942], ["Ga", 0.5218, 0.7341, 0.0051], ["In", 0.7115, 0.5242, 0.0082], ["N", 0.027, 0.8435, 0.9049], ["N", 0.4596, 0.7144, 0.611], ["O", 0.2175, 0.8727, 0.8614], ["N", 0.2685, 0.8468, 0.4853], ["O", 0.0165, 0.1263, 0.8313], ["Si", 0.114, 0.9232, 0.6768], ["O", 0.9983, 0.9677, 0.5855], ["O", 0.2131, 0.2419, 0.8216], ["N", 0.8199, 0.1345, 0.8735], ["N", 0.8016, 0.3055, 0.6593], ["Si", 0.5438, 0.6039, 0.7071], ["N", 0.7252, 0.4938, 0.7921], ["O", 0.748, 0.7617, 0.8513], ["Si", 0.7977, 0.6054, 0.5942], ["Si", 0.2972, 0.2513, 0.6692], ["Si", 0.6424, 0.3967, 0.5818], ["Si", 0.348, 0.0011, 0.6827], ["N", 0.962, 0.8205, 0.5253], ["Si", 0.0353, 0.3563, 0.5108], ["Si", 0.0329, 0.9553, 0.9384], ["O", 0.4261, 0.828, 0.9735], ["N", 0.1087, 0.6483, 0.5186], ["Si", 0.164, 0.5904, 0.8498], ["Si", 0.2251, 0.3495, 0.9432], ["N", 0.8268, 0.4617, 0.8671], ["Si", 0.4182, 0.094, 0.4952], ["Si", 0.4289, 0.6163, 0.4972], ["O", 0.5198, 0.2088, 0.9516], ["Si", 0.9557, 0.0472, 0.6195], ["Si", 0.0004, 0.6972, 0.5468], ["Si", 0.4835, 0.8578, 0.931], ["N", 0.3183, 0.0155, 0.7307], ["Si", 0.0341, 0.7683, 0.7163], ["N", 0.9174, 0.8803, 0.4426], ["N", 0.5601, 0.3054, 0.6689], ["O", 0.9304, 0.4601, 0.9324], ["Si", 0.6544, 0.6153, 0.7693], ["N", 0.6685, 0.3637, 0.4713], ["Si", 0.956, 0.3203, 0.7726], ["N", 0.1211, 0.8901, 0.7252], ["N", 0.6352, 0.8812, 0.6386], ["N", 0.0572, 0.2075, 0.7636], ["Si", 0.5545, 0.2293, 0.8527], ["N", 0.6676, 0.5407, 0.7265], ["Si", 0.4173, 0.8815, 0.4842], ["N", 0.4005, 0.9496, 0.8387], ["Si", 0.6927, 0.4422, 0.8907], ["Si", 0.5254, 0.1702, 0.6814], ["O", 0.6295, 0.3174, 0.7572], ["O", 0.8202, 0.9147, 0.785], ["N", 0.0107, 0.3833, 0.5609], ["O", 0.6569, 0.2692, 0.5987], ["Si", 0.5953, 0.742, 0.6299], ["Si", 0.79, 0.8356, 0.7476], ["O", 0.0048, 0.661, 0.9546], ["O", 0.0511, 0.7341, 0.5898], ["N", 0.3825, 0.8091, 0.9004], ["Si", 0.363, 0.803, 0.8521], ["Si", 0.9244, 0.2123, 0.8502], ["Si", 0.2653, 0.9967, 0.8412], ["Si", 0.0874, 0.5539, 0.7637], ["N", 0.4776, 0.9326, 0.6935], ["Si", 0.8371, 0.1294, 0.9242], ["N", 0.8482, 0.3549, 0.7382], ["Si", 0.1167, 0.2987, 0.7298], ["N", 0.0652, 0.4128, 0.7557], ["N", 0.8941, 0.6066, 0.5556], ["Si", 0.3784, 0.7251, 0.5731], ["N", 0.6199, 0.5573, 0.8949], ["N", 0.4555, 0.5225, 0.685], ["N", 0.907, 0.0094, 0.5097], ["N", 0.7206, 0.0832, 0.9481], ["Si", 0.1235, 0.1485, 0.8026], ["N", 0.2037, 0.7049, 0.9284], ["Si", 0.6973, 0.0039, 0.637], ["N", 0.5954, 0.1206, 0.8829], ["N", 0.4809, 0.4999, 0.4761], ["N", 0.642, 0.1166, 0.6563], ["Si", 0.0614, 0.1811, 0.6571], ["N", 0.4975, 0.7544, 0.4875], ["N", 0.8718, 0.3769, 0.4277], ["N", 0.8903, 0.2455, 0.9476], ["Si", 0.1543, 0.5518, 0.4834], ["N", 0.0392, 0.2114, 0.4967], ["Si", 0.2282, 0.9309, 0.7567], ["O", 0.1911, 0.2022, 0.6462], ["O", 0.7161, 0.3833, 0.9326], ["Si", 0.3307, 0.6726, 0.908], ["N", 0.0713, 0.5471, 0.8853], ["Si", 0.1747, 0.837, 0.9087], ["N", 0.6538, 0.9547, 0.8316], ["Si", 0.6082, 0.469, 0.497], ["N", 0.0959, 0.5775, 0.44], ["N", 0.5963, 0.7756, 0.9193], ["Si", 0.6439, 0.725, 0.4927], ["Si", 0.7335, 0.8405, 0.8139], ["N", 0.1791, 0.945, 0.942], ["Si", 0.6477, 0.2142, 0.4737], ["O", 0.9005, 0.7989, 0.7251], ["N", 0.8756, 0.3038, 0.813], ["O", 0.7005, 0.8933, 0.7164], ["N", 0.8634, 0.6618, 0.6324], ["O", 0.8393, 0.4034, 0.9973], ["Si", 0.568, 0.6274, 0.9304], ["N", 0.7395, 0.8234, 0.4829], ["Si", 0.0071, 0.9516, 0.5396], ["N", 0.0317, 0.0353, 0.6617], ["N", 0.982, 0.1895, 0.6178], ["O", 0.2546, 0.0995, 0.8709], ["N", 0.1429, 0.0035, 0.5288], ["Si", 0.8878, 0.4618, 0.5509], ["Si", 0.4763, 0.4217, 0.6544], ["N", 0.6748, 0.5943, 0.5014], ["N", 0.1189, 0.579, 0.8074], ["N", 0.2905, 0.1714, 0.4958], ["Si", 0.9396, 0.7687, 0.9339], ["O", 0.14, 0.2037, 0.5616], ["N", 0.7205, 0.7417, 0.7775], ["Si", 0.5843, 0.1059, 0.9316], ["Si", 0.8744, 0.8797, 0.4889], ["N", 0.8998, 0.4187, 0.5038], ["Si", 0.5225, 0.9916, 0.8155], ["Si", 0.4633, 0.9974, 0.7371], ["Si", 0.0225, 0.2239, 0.9259], ["Si", 0.7206, 0.795, 0.8956], ["N", 0.5893, 0.7161, 0.6781], ["N", 0.9333, 0.8758, 0.9699], ["N", 0.2892, 0.622, 0.4851], ["Si", 0.7094, 0.0362, 0.8683], ["N", 0.5091, 0.9177, 0.7729], ["N", 0.2705, 0.7947, 0.5544], ["N", 0.1547, 0.4126, 0.4928], ["O", 0.5905, 0.4105, 0.5395], ["Si", 0.9836, 0.7272, 0.6299], ["N", 0.9792, 0.0793, 0.9255], ["N", 0.7734, 0.4609, 0.5826], ["N", 0.4372, 0.6162, 0.548], ["Si", 0.8853, 0.3173, 0.6938], ["O", 0.3066, 0.8155, 0.7685], ["N", 0.0232, 0.2773, 0.6914], ["Si", 0.7676, 0.4019, 0.8279], ["Si", 0.9588, 0.4433, 0.8871], ["O", 0.3524, 0.3563, 0.6475], ["O", 0.3314, 0.3467, 0.9771], ["N", 0.1175, 0.2578, 0.9598], ["N", 0.996, 0.2972, 0.8827], ["O", 0.2436, 0.2846, 0.7121], ["N", 0.5344, 0.1267, 0.7295], ["Si", 0.2269, 0.7284, 0.5106], ["N", 0.6374, 0.154, 0.4302], ["O", 0.8213, 0.014, 0.6219], ["Si", 0.6793, 0.2597, 0.6445], ["O", 0.4512, 0.7459, 0.8209], ["Si", 0.7198, 0.4246, 0.7491], ["O", 0.903, 0.1834, 0.5535], ["O", 0.7512, 0.9311, 0.8959], ["Si", 0.9045, 0.1513, 0.508], ["Si", 0.5987, 0.8558, 0.6874], ["N", 0.1959, 0.0164, 0.7979], ["N", 0.2878, 0.6556, 0.8612], ["N", 0.0689, 0.6411, 0.7296], ["Si", 0.1612, 0.1496, 0.5188], ["N", 0.3894, 0.1362, 0.6689], ["N", 0.659, 0.6626, 0.5947], ["O", 0.5044, 0.9919, 0.936], ["O", 0.4205, 0.2569, 0.856], ["Si", 0.5732, 0.2009, 0.7666], ["O", 0.5338, 0.1757, 0.4992], ["N", 0.0475, 0.7962, 0.666], ["N", 0.246, 0.3197, 0.8987], ["N", 0.1824, 0.4884, 0.9534], ["N", 0.651, 0.3424, 0.853], ["Si", 0.5281, 0.5925, 0.5873], ["Si", 0.2826, 0.2378, 0.8636], ["Si", 0.2642, 0.9268, 0.5282], ["N", 0.5375, 0.4639, 0.6095], ["N", 0.6039, 0.6265, 0.9776], ["Si", 0.1109, 0.5914, 0.9317], ["Si", 0.839, 0.3762, 0.9532], ["O", 0.8185, 0.728, 0.9195], ["N", 0.5486, 0.1455, 0.8086], ["O", 0.4251, 0.6059, 0.9319], ["N", 0.3988, 0.9777, 0.5259], ["Si", 0.0112, 0.2462, 0.5751], ["N", 0.5154, 0.6684, 0.7534], ["Si", 0.816, 0.3542, 0.4713], ["N", 0.4496, 0.9974, 0.4581], ["O", 0.2444, 0.9435, 0.66], ["N", 0.7957, 0.2084, 0.484], ["Si", 0.4426, 0.7786, 0.776]]}, "definitions": "The barrier for holes is the channel's valence edge less the insulator's, and that for electrons is the insulator's conduction edge less the channel's. By our own rule, the glass's valence edge passes over one filled level for every 20 anions, which in oxides usually puts it 0.2 to 0.7 eV under the highest, and with nitrogen can put it further. Its conduction edge passes over up to as many empty levels that are spread over fewer than ten atoms.", "notes_on_the_results": {"why_null": "Most of this design's stacks have no gap, so charge can cross their interfaces and pin the line-up. The mean barriers are left null, as are those of each stack with no gap."}, "run_times": ["r²SCAN and HSE06 on the channel's crystal in our DFT code (8 atoms): 279 s on 16 vCPUs (AMD EPYC).", "melt, quench and vibrations of the glass with PET-MAD, 6 runs (129 atoms): 2,822 to 3,154 s each on 4 vCPUs (AMD EPYC).", "r²SCAN relaxation of the glass in our DFT code, 5 runs (129 atoms): 83 to 142 s each on 16 vCPUs (AMD EPYC, Intel Xeon).", "levels of the glass in our DFT code, once with HSE06 and twice with dielectric-dependent PBE0, 5 runs (129 atoms): 141 to 441 s each on 16 vCPUs (AMD EPYC, Intel Xeon).", "r²SCAN relaxation of the glass in our DFT code, with no result: 363 s on 16 vCPUs (Intel Xeon).", "melt and quench of the insulator on the channel with PET-MAD, 10 runs (278 atoms): 580 to 1,343 s each on 16 vCPUs (AMD EPYC, Intel Xeon).", "r²SCAN relaxation of the stack in our DFT code, 10 runs (278 atoms): 230 to 910 s each on 16 vCPUs (AMD EPYC, Intel Xeon)."]}